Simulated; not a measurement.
{"formula": "ZnInGeAs3", "space_group": "Cm", "property": "band gap", "method": {"name": "HSE06, without phonons or spin–orbit coupling, but for the values that name the coupling", "program": "dft"}, "notes": ["The change that spin–orbit coupling makes to the gap is from HSE06 made self-consistent with it.", "In our tests on 16 gaps under 4 eV, HSE06 with the coupling was 0.2 eV narrower than measured on average, and it can be 1 eV narrower in an ionic crystal."], "caution": "Some of these results are doubtful; see the notes after them.", "values": {"band_gap_eV": 0.31, "gap_type": "direct", "valence_top_at": "Γ", "conduction_bottom_at": "Γ", "least_direct_gap_eV": 0.31, "band_gap_with_spin_orbit_eV": 0.24, "least_direct_gap_with_spin_orbit_eV": 0.24}, "structure": {"cell": {"a": 13.532, "b": 4.081, "c": 5.804, "beta": 115.28}, "sites": [["Zn", "2a", 0, 0, 0], ["In", "2a", 0.3321, 0, 0.3174], ["Ge", "2a", 0.6621, 0, 0.6375], ["As", "2a", 0.1545, 0, 0.8794], ["As", "2a", 0.5065, 0, 0.2292], ["As", "2a", 0.8329, 0, 0.5984]], "relaxed_in": "r²SCAN+rVV10", "starting_structure": "a calculated one from the Alexandria database"}, "ground_state": {"method": "r²SCAN+rVV10", "program": "dft", "energy_above_hull_meV_per_atom": 26, "band_gap_eV": 0.0, "magnetic_order": "none"}, "notes_on_the_results": {"notes": ["In so narrow a gap the coupling may have inverted the bands, which this calculation doesn't check.", "The remaining notes are on the crystal's structure and ground state.", "The ground state's bands, in r²SCAN+rVV10, touch or overlap only slightly, and that functional can close a real gap."], "on_the_method": {"known_error": "In our tests on 27 semiconductors to which it gave under 1 eV, HSE06 missed the measured gap by 0.2 eV on average."}}, "run_times": {"this_property": ["HSE06 single point with band energies, 7 runs (6 atoms): from 31 s (72 k-points, bands at 2 k-points) to 4.7 min (135 k-points, bands at 6 k-points) on 16 vCPUs, summing to 12 min.", "r²SCAN+SOC single point with band energies (6 atoms, 192 k-points, with a search for the band edges): 94 s on 16 vCPUs (Intel Xeon).", "HSE06+SOC single point with band energies, 3 runs (6 atoms, 72 k-points): from 3.2 min (bands at 1 k-point) to 4.6 min (bands at 5 k-points) on 16 vCPUs (AMD EPYC), summing to 12 min.", "r²SCAN single point, 2 runs (6 atoms): 8 s (64 k-points) and 27 s (576 k-points) on 4 vCPUs (Intel Xeon).", "r²SCAN single point with band energies, 2 runs (6 atoms, 320 k-points): 15 s (bands at 414 k-points) and 29 s (bands at 1,353 k-points) on 16 vCPUs (AMD EPYC).", "r²SCAN single point with band energies (6 atoms, 320 k-points, bands at 15 k-points): 30 s on 4 vCPUs (Intel Xeon).", "Together these used 7.2 vCPU-hours."]}}